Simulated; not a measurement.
{"formula": "Cs2CoF6", "space_group": "Fm-3m", "property": "orbital make-up of the electronic states", "method": {"name": "r²SCAN+U (U = 2.3 eV on Co), with Löwdin's projections of the states", "program": "our DFT code", "known_error": "In our tests on eleven compounds of Cr to Ni, VASP's U, which acts on other orbitals than our DFT code's, gave the d states 1 to 9 points more of the valence edge, in one made the lowest empty state another band's, and moved the d states' centre up by up to 0.4 eV and the anion's p down by up to 0.6 in the five where those were compared, while another choice of orbitals often changes a share by 10 to 60% of itself."}, "notes": ["Our DFT code projects the states on free atoms' orbitals, made orthogonal by Löwdin's method, and our own script averages over energy, so counts and shares are approximate.", "A shell's centre is the mean energy of the middle 80% of its filled states, over all its element's atoms, and its marks are the means around their 10% and 90% points. Its count includes its share of the bonds, so a formally empty shell has one too.", "What a shell has below the lowest energy that is counted, as in the 2s bands of N, O and F, is left out, so its count can be short.", "Energies are from the valence-band top, and states are counted down to −12 eV, or −17 for Cs 5p. A shell may have gaps between its marks, so its centre is a mean and needn't be a level. Weight in a distant band can pull a mark far out, and the centre too.", "The U lowers the filled states of the shell that it acts on and raises the empty ones, so these figures depend on its size.", "The shares of the highest filled and the lowest empty state are means over any states that are degenerate with them. Those within 0.3 eV can differ, since a flatter band nearby can outweigh that state.", "The rest of the states lies in shells that aren't named, such as most elements' outer s, or in no orbital, as between the atoms. Most metals' empty p shells aren't projected on, so their neighbours' counts and shares take in part of that weight.", "The empty d shell of Cs isn't projected on, so the other atoms' shares take in part of that weight.", "These states are calculated without spin–orbit coupling, which would split Cs 5p.", "The remaining notes are on the crystal's structure and ground state.", "In our tests on five chlorides and bromides, the gap in r²SCAN with a U was up to 1.5 eV too narrow. We have tested no fluoride, whose gap may be several eV too narrow.", "r²SCAN+U can choose the wrong magnetic order, or give one to a crystal that really has none."], "caution": "The crystal's structure or ground state is in some doubt; see the notes after the results.", "values": {"filled_shells": {"Cs 5p": {"electrons_per_atom": 6.0, "centre_eV": -4.45, "lower_mark_eV": -5.0, "upper_mark_eV": -3.2}, "Co 3d": {"electrons_per_atom": 6.7, "centre_eV": -3.36, "lower_mark_eV": -5.3, "upper_mark_eV": -0.2}, "F 2p": {"electrons_per_atom": 5.6, "centre_eV": -1.91, "lower_mark_eV": -4.3, "upper_mark_eV": -0.7}}, "shares_within_0.3_eV_of_the_valence_band_top_percent": {"F 2p": 51, "Co 3d": 46, "the rest": 3}, "shares_within_0.3_eV_of_the_conduction_band_bottom_percent": {"Co 3d": 81, "F 2p": 18, "the rest": 1}, "shares_of_the_highest_filled_state_percent": {"F 2p": 53, "Co 3d": 42, "the rest": 5}, "shares_of_the_lowest_empty_state_percent": {"Co 3d": 82, "F 2p": 17, "the rest": 1}, "other_spins_edge_below_the_valence_band_top_eV": 0.38, "other_spins_edge_above_the_conduction_band_bottom_eV": 0.44, "top_and_bottom_have_opposite_spins": false}, "structure": {"cell": {"a": 8.906}, "sites": [["Cs", "8c", 0.25, 0.25, 0.25], ["Co", "4a", 0, 0, 0], ["F", "24e", 0.2012, 0, 0]], "relaxed_in": "r²SCAN+U (U = 2.3 eV on Co)", "starting_structure": "a measured one from the Crystallography Open Database"}, "ground_state": {"method": "r²SCAN+U", "program": "our DFT code", "energy_above_hull_meV_per_atom": 0, "magnetic_order": "ferromagnetic", "kind_of_order_is_decided_in_this_method": false}, "notes_on_the_results": {"notes": ["The highest energy at which Cs 5p holds most of the states is −3.84 eV, with no empty range between that and the next filled states.", "The remaining notes are on the crystal's structure and ground state.", "The magnetic order is undecided, since the lowest states are too close to rank with confidence.", "The gap depends on the order: in r²SCAN+U and on the same k-points, another state, with opposed spins and no net moment, has a gap that is 0.06 eV wider.", "The electrons with a U may settle in several states, and this is the lowest that a search found in this cell."]}, "run_times": {"this_property": ["Our DFT code, r²SCAN+U single point with density of states (9 atoms, 5×5×5 k-mesh, 11×11×11 k-mesh for the density of states, spin-polarised): 23 s on 16 vCPUs (AMD EPYC)."]}}